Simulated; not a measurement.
{"formula": "Rb2TlAgBr4", "space_group": "Cmcm", "property": "electric field gradients and quadrupole couplings", "method": {"name": "r²SCAN+rVV10", "program": "dft", "known_error": "In our tests on 74 crystals, 83 quadrupole couplings of various elements lay typically 10% from the measured ones, and within 25% four times in five, though small ones can be far off."}, "notes": ["The gradients are for atoms at rest. Vzz is the tensor's principal value of largest size. A coupling is the size of eQVzz/h, for the isotope's tabulated quadrupole moment Q (Stone, IAEA, INDC(NDS)-0833, 2021). A site's number counts its element's sites in the structure's order.", "Spin–orbit coupling is left out, which can move the gradients at and beside Tl. In our tests it moved some heavy elements' by next to nothing, and Bi's in Bi₂Se₃ by over half.", "We haven't compared a gradient at Tl with measurement, so the known error doesn't cover it.", "The remaining notes are on the crystal's structure and ground state.", "r²SCAN+rVV10 puts Cu's and Ag's filled d levels too high, so such a compound's gap is typically 1 to 2 eV too narrow, and can close.", "With spin–orbit coupling a gap in r²SCAN+rVV10 is usually too narrow, so it needn't be nearer the real one than the gap without."], "caution": "Some of these results are doubtful; see the notes after them.", "structure": {"cell": {"a": 4.638, "b": 14.641, "c": 16.831}, "sites": [["Rb", "8f", 0, 0.3605, 0.0597], ["Tl", "4c", 0, 0.1115, 0.25], ["Ag", "4c", 0, 0.8382, 0.25], ["Br", "4a", 0, 0, 0], ["Br", "4c", 0, 0.4358, 0.25], ["Br", "8f", 0, 0.2889, 0.6332]], "relaxed_in": "r²SCAN+rVV10", "starting_structure": "a calculated one from the Alexandria database"}, "values": {"sites": {"Rb": {"Vzz_1e21_V_per_m2": 2.61, "asymmetry": 0.5, "isotope": "87Rb", "quadrupole_coupling_size_MHz": 8.42, "highest_NQR_line_MHz": 4.38}, "Tl": {"Vzz_1e21_V_per_m2": -5.82, "asymmetry": 0.17}, "Ag": {"Vzz_1e21_V_per_m2": -1.06, "asymmetry": 0.8}, "Br1": {"Vzz_1e21_V_per_m2": 2.34, "asymmetry": 0.9, "Vzz_axis": "at 60° to its shortest bond (to Rb)", "isotope": "79Br", "quadrupole_coupling_size_MHz": 17.5, "highest_NQR_line_MHz": 9.83}, "Br2": {"Vzz_1e21_V_per_m2": 17.6, "asymmetry": 0.85, "Vzz_axis": "along a", "isotope": "79Br", "quadrupole_coupling_size_MHz": 132, "highest_NQR_line_MHz": 73.3}, "Br3": {"Vzz_1e21_V_per_m2": 9.15, "asymmetry": 0.01, "Vzz_axis": "towards a neighbouring Ag", "isotope": "79Br", "quadrupole_coupling_size_MHz": 68.3, "highest_NQR_line_MHz": 34.1}}}, "ground_state": {"method": "r²SCAN+rVV10", "program": "dft", "energy_above_hull_meV_per_atom": 63, "magnetic_order": "none"}, "notes_on_the_results": {"notes": ["By Löwdin's projections, Br1's p orbital along the axis of Vzz holds 1.92 electrons, and the two across it 1.93 each on average; Br2's p orbital along the axis of Vzz holds 1.77 electrons, and the two across it 1.89 each on average; Br3's p orbital along the axis of Vzz holds 1.84 electrons, and the two across it 1.87 each on average. These counts move charge from anions to cations, so they compare only between sites with like neighbours, and to about 0.03 electron. In our tests an imbalance of under 0.2 electron followed the gradient poorly.", "Where the asymmetry is near 1, Vzz's sign and axis say little."]}, "run_times": {"this_property": ["r²SCAN+rVV10 single point with electric field gradients (16 atoms, 80 k-points): 28 s on 16 vCPUs (Intel Xeon).", "r²SCAN+rVV10 single point (16 atoms, 80 k-points): 18 s on 16 vCPUs (Intel Xeon).", "Together these used 12 vCPU-minutes."]}}